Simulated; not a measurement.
{"formula": "LaAg3Al2", "space_group": "P6/mmm", "property": "lattice thermal conductivity", "of": {"temperature_K": 600}, "method": {"name": "the phonons' Boltzmann equation by relaxation times, with three-phonon and isotope scattering but none by electrons, and wave-like tunnelling between branches, on forces from r²SCAN", "program": "The DFT code and phono3py 4.13, with our own scripts for the force constants", "known_error": "In our tests near 300 K, some in PBEsol, crystals that were too anharmonic for this method or had imaginary modes came out at 0.3 to 4 times the measured value."}, "notes": ["The crystal is taken as perfectly ordered, and any mixing of its elements on one kind of site, as in a solid solution, would usually lower the conductivity, and greatly if their masses differ widely.", "As calculated, the crystal has no gap, or one of under 0.1 eV. Heat that electrons carry, which is most of a good metal's, is left out, and so is their scattering of phonons.", "Wavevectors q are in the reciprocal axes of the conventional cell.", "The remaining notes are on the crystal's structure and ground state.", "A real form can lie above another if it is made at high pressure or temperature. DFT can also misrank two forms, as r²SCAN puts rutile above anatase, and hcp Co above bcc."], "caution": "Some of these results are doubtful; see the notes after them.", "structure": {"cell": {"a": 5.738, "c": 4.253}, "sites": [["La", "1a", 0, 0, 0], ["Ag", "3g", 0.5, 0, 0.5], ["Al", "2c", "1/3", "2/3", 0]], "relaxed_in": "r²SCAN", "starting_structure": "a calculated one from the Materials Project"}, "values": {"conductivity_W_per_m_K": null}, "ground_state": {"method": "r²SCAN", "program": "dft", "energy_above_hull_meV_per_atom": 85, "magnetic_order": "none"}, "notes_on_the_results": {"notes": ["The conductivity isn't settled, since the fitted force constants give imaginary phonons, among them one of 14i cm⁻¹ at q = (1/2, 0, 1/6) (in the Brillouin zone of P6/mmm), with 63% of its kinetic energy on La, 22% on Al and 15% on Ag, so the crystal may be unstable at 0 K in this method, though the fit's error can be as large in a soft mode.", "With the imaginary modes simply left out, phono3py gives 0.89 W/(m K) at 600 K, as a mean over directions, with principal values from 0.85 to 0.91. That is by relaxation times and tunnelling, and without four-phonon scattering. It may be far off, and counts as no value. In our test in DFT, five real crystals with modes of up to 110i cm⁻¹ came out at 0.3 to 1.9 times their measured conductivities.", "Its harmonic spectrum, by frozen waves, leaves it unsettled whether any mode is imaginary. The lowest came out at 13i cm⁻¹ at q = (1/2, 0, 1/4).", "The remaining notes are on the crystal's structure and ground state.", "The crystal lies 85 meV per atom above another structure of this formula, one from the Materials Project in space group Cmmm."]}, "run_times": {"this_property": ["Drawing of randomly displaced supercells: 1 s on 4 vCPUs (AMD EPYC).", "r²SCAN single point, 96 runs: from 8 s (18 atoms, 54 k-points) to 88 s (30 atoms, 45 k-points) on 16 vCPUs, summing to 38 min.", "phono3py, harmonic phonons, after a fit of force constants to given forces (6 atoms, 1,815 q-points): 9 s on 16 vCPUs (AMD EPYC).", "phono3py, phonon Boltzmann transport by relaxation times with three-phonon scattering, after a fit of force constants to given forces (6 atoms, 1,815 q-points): 1.9 min on 16 vCPUs (AMD EPYC).", "Together these used 11 vCPU-hours."]}}